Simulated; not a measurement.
{"formula": "LaAlO3", "space_group": "R-3c", "property": "point defect", "of": {"defect": "Cl on O's site"}, "method": {"name": "r²SCAN supercell at one k-point, searched from several starting structures in PBEsol, corrected for its size, and set against HSE06's band edges, with the energies of the states that are stable or nearly so from a larger supercell of 200 atoms", "program": "VASP 6.6.1, with our DFT code for the band edges and the permittivity, and pydefect 0.10.1 for the correction", "known_error": "Twenty donors' levels were 0.15 eV from measured ones on average, but the seven deeper than 0.1 eV were 0.4 off and the worst 1.4; formation energies were 0.5 eV off for Schottky and Frenkel pairs, nearly all in halides, and a like calculation of neutral oxygen vacancies was 0.8 eV off; those tests had no larger supercell."}, "notes": ["Charges from +1 to −1 were calculated, in a supercell of 80 atoms whose images lie 10.7 Å apart. There, at one mean-value k-point, away from Γ, VASP relaxed ten defect structures with PBEsol, and then, with r²SCAN, the best at each charge that the defect held. A relaxation stops, often at its first step in the second functional, once it is predicted to gain under 4 meV more in the first or 8 meV in the second, and that gain is counted. One that runs out of steps may have up to 50 meV left. The size correction (after Kumagai and Oba) uses a static permittivity of 26 to 29 by axis.", "The remaining notes are on the crystal's structure and ground state.", "The gap in r²SCAN is typically 20 to 30% too narrow, by our tests."], "caution": "Some of these results are doubtful; see the notes after them.", "structure": {"cell": {"a": 5.368, "c": 13.11}, "sites": [["La", "6a", 0, 0, 0.25], ["Al", "6b", 0, 0, 0], ["O", "18e", 0.4704, 0, 0.25]], "relaxed_in": "r²SCAN", "starting_structure": "a measured one from the Crystallography Open Database"}, "values": {"host_band_gap_eV": 5.31, "stable_charges": [1, 0], "further_charges_may_be_stable": true, "transition_levels": [{"charges": "+1/0", "above_valence_band_eV": null, "below_conduction_band_eV": null}], "formation_energy_with_fermi_level_at_valence_band_top_eV": {"+1": -0.31, "0": null}, "formation_energy_with_fermi_level_in_mid_gap_eV": 2.34, "growth_for_these_energies": {"favours_the_defect": "most", "chemical_potentials_from_elements_at_0_K_eV": {"Cl": -3.44, "O": -5.45}, "in_equilibrium_with": ["solid Al₂O₃ from the Materials Project", "solid LaAl₃ from the Materials Project", "solid LaOCl from the Materials Project"]}, "unpaired_electrons": {"+1": 0, "0": 1}}, "ground_state": {"method": "r²SCAN", "program": "our DFT code", "energy_above_hull_meV_per_atom": 0, "magnetic_order": "none"}, "notes_on_the_results": {"notes": ["Aligned by the mean electrostatic potential, HSE06's valence-band top lies 0.78 eV below r²SCAN's, and its conduction-band bottom 0.15 eV above r²SCAN's, whose gap is 4.38 eV with the supercell's settings. Unless it is said below, a deep level stays put while those edges move, so its depth changes by that edge's shift.", "With r²SCAN, VASP also relaxed the states that are stable or nearly so in a larger supercell, of 200 atoms whose images lie 14.2 Å apart, and corrected them likewise. That changed their energies by 0.00 eV at +1 and −0.01 eV at 0 with the electron trapped. The results include those changes, while the structures and any other state's energy are the first cell's. Counting from the valence-band top, the first cell alone gave (+1/0) at 5.23 eV. Not all of that is settled.", "It isn't known whether the defect can turn negative.", "At a charge of +1, it has 2 Al at 2.21 Å and 4 La at 2.69 to 3.01 Å, where O had 2 Al at 1.90 Å and 4 La at 2.53 to 2.84 Å. At a charge of 0 the defect has the localised electron. It is shared by two La, which close from 3.62 to 3.41 Å and hold 42% and 34% of its orbital.", "Much of the conduction-band bottom lies on La, whose 4f levels r²SCAN misplaces, so the defect's levels are less sure than usual. At a charge of −1 the extra electrons spread widely from each of the search's usual starting structures that settled in PBEsol, whose conduction band lies too low. So three distorted starting structures were relaxed again at a k-point where that band lies 0.26 eV higher. None gave a settled structure with those electrons localised in the gap. A DX centre isn't ruled out.", "These further numbers aren't settled. The distortion that traps the electron costs 0.82 eV, so that its light would peak at 4.40 eV.", "At a charge of 0 the electron settles on La, whose empty 4f levels r²SCAN puts too low, so that charge's energy and levels aren't settled.", "These numbers aren't settled, and are only for information. With the Fermi level at the valence-band top, the formation energy came out at 4.91 eV at a charge of 0. A localised carrier's energy is from an orbital of the distorted cell without it, and moves with its band edge from r²SCAN to HSE06. Counted from the valence-band top, the runs put the level (+1/0) at 5.22 eV.", "Cl₂ and O₂ are taken as no richer than at 1000 K and 1 bar, and all else is at 0 K. With the Fermi level less than 0.31 eV above the valence-band top its energy is below zero, so it would form until it had pushed the Fermi level back. The supercell's shape and volume were held, and the strain around this Cl reaches its images, so the formation energies may be too high or too low.", "Only the nearest neighbours are listed, so longer bonds may be left out. HSE06 often makes so wide a gap too narrow, by a few tenths of an eV or, in the widest, by over 2 eV, so levels may lie further from one edge or both than is given, and one just inside the true gap may be missed. The edges' error also passes into the formation energies of charged states, and of those with a shallow or localised carrier."]}, "run_times": {"this_property": ["Our DFT code, r²SCAN single point (10 atoms, 108 k-points): 4 s on 4 vCPUs (AMD EPYC).", "Our DFT code, HSE06 single point with band energies (10 atoms, 4×4×4 k-mesh, bands at 1 k-point): 13 s on 16 vCPUs (AMD EPYC).", "Our DFT code, r²SCAN single point with band energies (10 atoms, 6×6×6 k-mesh, bands at 4 k-points): 5 s on 4 vCPUs (AMD EPYC).", "Our DFT code, r²SCAN DFPT Γ-point phonons, permittivity and Born charges with their ground state (10 atoms, 108 k-points, further k-points of its own for the field's response): 20 s on 16 vCPUs (Intel Xeon).", "pydefect, finite-size charge corrections, 17 runs: 2 to 5 s each on 4 vCPUs, summing to 44 s.", "Its runs, timed or not, include those on the perfect crystal, and any on an element, but not those behind its hull of competing phases."]}}